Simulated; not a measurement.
{"formula": "YMgAu2Al2", "space_group": "P-3m1", "property": "Bader charges", "method": {"name": "r²SCAN, with Bader's analysis of the density", "program": "our DFT code", "known_error": "In our tests on over 100 crystals, our DFT code's and VASP's mean charges of an element differed by 0.01 e in the median, and by about 0.3 e at most, in perchlorates, where our DFT code's match a calculation with all the electrons."}, "notes": ["A Bader charge is not an oxidation state: in a salt it's usually smaller, and in an alloy it also counts how the atoms share the space.", "Our own script averages the atoms' charges, and gives any maximum of the density on a bond between two like atoms of a non-metal or metalloid to those atoms.", "Electrons between the atoms, as in an electride, count as an atom's unless the density has a maximum there.", "The values leave out spin–orbit coupling."], "values": {"mean_charges_e": {"Y": 1.76, "Mg": 1.61, "Au": -2.98, "Al": 1.29}, "mean_basin_volumes_Å3": {"Y": 16.2, "Mg": 5.8, "Au": 35.9, "Al": 11.3}}, "structure": {"cell": {"a": 4.424, "c": 6.861}, "sites": [["Y", "1a", 0, 0, 0], ["Mg", "1b", 0, 0, 0.5], ["Au", "2d", "1/3", "2/3", 0.2804], ["Al", "2d", "1/3", "2/3", 0.7038]], "relaxed_in": "r²SCAN", "starting_structure": "a calculated one from the Alexandria database"}, "ground_state": {"method": "r²SCAN", "program": "our DFT code", "energy_above_hull_meV_per_atom": 21, "magnetic_order": "none"}, "run_times": {"this_property": ["Our DFT code, r²SCAN single point with Bader charges (6 atoms, 847 k-points): 14 s on 4 vCPUs (AMD EPYC)."]}}